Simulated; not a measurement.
{"formula": "FeRh14Cu", "space_group": "Amm2", "property": "orbital make-up of the electronic states", "method": {"name": "r²SCAN, with Löwdin's projections of the states", "program": "our DFT code", "known_error": "In our tests on 61 crystals, our DFT code and VASP agreed within 0.05 eV on a centre and 1 point on a share nine times in ten, but another choice of orbitals often changes a share by 10 to 60% of itself, and typically moves a centre by 0.1 eV, or by 0.3 for an early metal's d and 0.7 for a metal's p."}, "notes": ["Our DFT code projects the states on free atoms' orbitals, made orthogonal by Löwdin's method, and our own script averages over energy, so counts and shares are approximate.", "A shell's centre is the mean energy of the middle 80% of its filled states, over all its element's atoms, and its marks are the means around their 10% and 90% points. Its count includes its share of the bonds, so a formally empty shell has one too.", "Energies are from the Fermi level, and states are counted down to −12 eV. A shell may have gaps between its marks, so its centre is a mean and needn't be a level. Weight in a distant band can pull a mark far out, and the centre too.", "Densities of states are of both spins, and are converged to about 5%, except beside narrow peaks and in dips. Those at the Fermi level are averaged over about 0.1 eV, so beside a steep edge they take in its tail.", "The rest of the states lies in shells that aren't named, such as most elements' outer s, or in no orbital, as between the atoms. Most metals' empty p shells aren't projected on, so their neighbours' counts and shares take in part of that weight.", "The remaining notes are on the crystal's structure and ground state.", "r²SCAN puts the magnetic metals Cr, Fe and Co too low in energy beside many of their compounds, so one that has been made can seem unstable, most of all where that element is among its competing phases.", "r²SCAN can give a metal moments that are too large, or that the real one lacks, and can choose the wrong order."], "values": {"filled_shells": {"Fe 3d": {"electrons_per_atom": 6.4, "centre_eV": -3.77, "lower_mark_eV": -5.5, "upper_mark_eV": -1.1}, "Rh 4d": {"electrons_per_atom": 8.2, "centre_eV": -3.08, "lower_mark_eV": -5.5, "upper_mark_eV": -0.7}, "Cu 3d": {"electrons_per_atom": 9.7, "centre_eV": -2.76, "lower_mark_eV": -4.4, "upper_mark_eV": -1.2}}, "states_at_the_fermi_level_per_eV_per_atom": 1.26, "mean_states_per_eV_per_atom_in_ranges_from_the_fermi_level": {"−1.5 to 0 eV": 1.23, "−0.3 to 0 eV": 1.22, "0 to 0.3 eV": 1.39, "0 to 1.5 eV": 1.03}, "shares_at_the_fermi_level_percent": {"Rh 4d": 90, "Cu 3d": 3, "Fe 3d": 2, "the rest": 5}, "states_at_the_fermi_level_per_eV_per_atom_of_its_element": {"Fe 3d": 0.49, "Rh 4d": 1.3, "Cu 3d": 0.51}}, "structure": {"cell": {"a": 8.726, "b": 5.374, "c": 9.262}, "sites": [["Fe", "2a", 0, 0, 0], ["Rh", "2b", 0.5, 0, 0.1637], ["Rh", "2b", 0.5, 0, 0.6638], ["Rh", "4c", 0.246, 0, 0.8321], ["Rh", "4c", 0.2479, 0, 0.3314], ["Rh", "4d", 0, 0.2494, 0.7483], ["Rh", "4e", 0.5, 0.2494, 0.9145], ["Rh", "8f", 0.2469, 0.2488, 0.0811], ["Cu", "2a", 0, 0, 0.498]], "relaxed_in": "r²SCAN", "starting_structure": "a calculated one from the Alexandria database"}, "ground_state": {"method": "r²SCAN", "program": "our DFT code", "energy_above_hull_meV_per_atom": 45, "magnetic_order": "antiferromagnetic"}, "notes_on_the_results": {"notes": ["Within 1.5 eV of the Fermi level the density of states, per eV and atom and averaged over about 0.1 eV, is highest (1.42) at +0.20 eV. Within 1.5 eV of the Fermi level it is lowest (0.33) at the upper end of that range."]}, "run_times": {"this_property": ["Our DFT code, r²SCAN single point with density of states (32 atoms, 112 k-points, 672-point k-mesh for the density of states, spin-polarised): 30 min on 16 vCPUs (Intel Xeon)."]}}